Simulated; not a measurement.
{"formula": "Bi2CmO4Br", "space_group": "P4/mmm", "property": "band gap", "method": {"name": "HSE06, without phonons or spin–orbit coupling", "program": "dft", "known_error": "We have no test on such magnets, and in our tests on four magnetic dioxides of actinides HSE06 missed the measured gap by 0.3 eV on average."}, "notes": ["Whether the gap is direct is judged in the zone of the magnetic cell, which is twice as large as the crystal's primitive cell and folds its bands.", "Spin–orbit coupling, which is left out, may narrow this gap.", "In our tests on 266 insulators with bismuth, it took 0.45 eV off the gap in the median, and up to 1.7.", "HSE06 with spin–orbit coupling isn't set up here for magnets.", "The remaining notes are on the crystal's structure and ground state.", "Nearly all the compounds of Cm from which the hull is built are copies of like elements' compounds, so a missing competing phase is likelier than usual.", "The ground state's two gaps alone don't show whether spin–orbit coupling has inverted the bands.", "r²SCAN can choose the wrong magnetic order, or give one to a crystal that really has none."], "structure": {"cell": {"a": 3.932, "c": 9.347}, "sites": [["Bi", "2g", 0, 0, 0.2716], ["Cm", "1c", 0.5, 0.5, 0], ["O", "4i", 0, 0.5, 0.156], ["Br", "1d", 0.5, 0.5, 0.5]], "relaxed_in": "r²SCAN", "starting_structure": "a guess, made by putting other elements into another crystal's structure, with its cell estimated from like compounds, by learned potentials and a fit to DFT's volumes"}, "values": {"band_gap_eV": 1.77, "gap_type": "direct", "least_direct_gap_eV": 1.77, "band_gap_with_spin_orbit_eV": null}, "ground_state": {"method": "r²SCAN", "program": "dft", "energy_above_hull_meV_per_atom": 0, "band_gap_eV": 0.64, "band_gap_with_spin_orbit_eV": 0.23, "magnetic_order": "antiferromagnetic"}, "run_times": {"this_property": ["HSE06 single point with band energies (16 atoms, 32 k-points, bands at 1 k-point, spin-polarised): 1.9 min on 16 vCPUs (Intel Xeon)."]}}